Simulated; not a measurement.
{"step": "Mo(acac)3* → Mo(CH3C(O)CC(CH3)O)(acac)2* + H*", "covered_by": "O*, 16 in the cell, or 9.1 a nm²", "abbreviations": {"acac": "acetylacetonate, C5H7O2"}, "face": "Mo(110)", "about": "Part of a network of reactions for the thermal atomic layer deposition of Mo on itself. The slab was cut from the crystal at rev-vdW-DF2's lattice (a = 3.149 Å), and is 6.7 Å thick, with its lowest 50% of atoms held. In rev-vdW-DF2's tests of this slab with Cl, CO and an adatom, a finer k-mesh than the energies' moved an energy of adsorption by up to 0.03 eV (1.5%), a wider cell (where the site was the same) by 0.02 eV (0.8%), and more held layers by 0.02 eV (0.9%), where the percentages are of those energies' mean size. ", "method": "Plane-wave PAW DFT in our DFT code. rev-vdW-DF2 made the structures and vibrations, from starts that learned potentials proposed, and r²SCAN+rVV10, optB88-vdW and RPBE are single points on those structures. optB88-vdW is close kin to rev-vdW-DF2, so their agreement shows little. RPBE has no dispersion, so it binds large fragments too weakly, to the slab and to each other. A star marks what is adsorbed. Energies are electronic, with no zero-point energy unless they say so. PET-MAD ran with D3 dispersion. The slab is Mo100, with its lowest 50 atoms held, in a cell of 1.75 nm² by 27.5 Å, with a dipole correction. Its k-mesh is 2×2 shifted for structures and 3×3 for energies, which are extrapolated from a Gaussian smearing of 0.2 eV. Each energy had a search for lower electronic states. rev-vdW-DF2's also tested for a magnet, and the other methods have spin only where it found one. In a bond or a structure the slab's atoms are marked (s) and the layer's (l), and z is from the slab's highest atom under the layer alone. Atoms count as bonded within 1.22 times the sum of their covalent radii plus 0.1 Å, and hollows of different stacking aren't told apart. Wavenumbers are with the slab held still, so by the reduced mass the stretch of a bond to one of its atoms is too low, by up to about half where that atom is much the lighter. The layer is held still too, so the stretch of a heavy atom's bond to one of its light atoms can be several times too low. The layer's copies are spectators, and whatever the equation names is added to them. Every structure has that same count, which stay whole on the slab but are arranged anew, and its energy is taken against the layer alone, as its own search arranged it, which needn't be the lowest way. What is added can squeeze the spectators into the rest of a small cell, which can cost more than on a wide face at this coverage. Only a metal atom that is added, bare or in a complex, may bond to spectators, and not if one of its ligands is their like. Any other bond to one counts as another species, and so as another step. Whether such a layer would form, or last at a process's temperature, isn't tested here. Each reactant and product is at its lowest found, in a cell of its own with the whole layer. But Mo(acac)3* was sought by landing the free molecule, so a lower form may lie behind a barrier. A path may pass through such a form, and the values still count from the given one.", "the_layer_alone_in_rev-vdW-DF2": {"copies_by_their_bonds": {"O to 3 Mo": 15, "O to 4 Mo": 1}}, "search": "The learned potential PET-MAD began 18 scans and 40 guesses with the bonds half made, tried tops in 64 further arrangements of the spectators, and refined the lowest. A further search put DFT's top on the clean face among the spectators. DFT tried only the lowest few paths, and a lower one may exist. Moves between sites, of the spectators too, are taken to be faster than the step.", "known_errors": ["Against 15 barriers of small molecules on Ru, Rh, Ir and NiAl, derived from measurements (three are those of functionals that match molecular beams, one of them RPBE), the mean absolute error was 0.41 eV (46% of the mean size) in rev-vdW-DF2, 0.50 (55%) in r²SCAN+rVV10, 0.35 (39%) in optB88-vdW and 0.16 (18%) in RPBE. On average rev-vdW-DF2 put the 7 from the gas 0.56 eV (77%) too low, the 5 splittings on the surface 0.29 eV (31%) too low and the 3 recombinations 0.28 eV (22%) too high. In rev-vdW-DF2, 29 differences between them of over 0.2 eV (0.87 on average) were 58% off, and 86% had the right sign. So rev-vdW-DF2 missed our pass mark (0.2 eV and 25%, with differences under 50% off and 85% right in sign). RPBE met it. Trends between faces are barely tested. No measured case had a halogen, a precursor or a large ligand, or was on Mo or a silicide.", "In all 26 whole reactions that were checked against tabulated enthalpies (of metal halides, carbonyls and RuO₄), all four methods put the way from the gaseous precursor to the film too far uphill, by a mean 1.6 to 1.9 eV a molecule (47% to 57% of the mean size). Their spread doesn't show this error, and how it's shared among the steps is unknown.", "That check is of clean faces. Among spectators only two values were checked, water's binding among O on Ru and CO's barrier to burning among O on Rh (with 0.44 of a layer, against the measured 0.5), and the mean absolute error was 0.18 eV (20% of the mean size) in rev-vdW-DF2, 0.33 (37%) in r²SCAN+rVV10, 0.18 (21%) in optB88-vdW and 0.27 (30%) in RPBE. These are too few for a pass.", "A lower arrangement may exist. A fragment that is no step's reactant has seldom had such a start.", "Of 161 random states and tops on covered faces, a search twice as long from another seed found one lower by over 0.1 eV for 29 (18%), by 1.12 eV at most, and only a higher one for 25. It found one for 1 of the 2 that had none.", "In 14 random cases with no spin in the narrower cells, VASP's r²SCAN+rVV10 gave the saddles' heights over their two ends within 0.008 eV of this program's on average (1.0% of their mean size), and 0.04 eV at worst."], "outcome": "The top is a saddle that was converged on DFT's forces, with a negative curvature along its mode. DFT relaxations from its two sides gave the structures before and after it. Those could stop at 0.05 eV/Å, so either may be a shelf and no true minimum.", "top_above_the_reactants_eV": {"covered": {"rev-vdW-DF2": 1.0, "r²SCAN+rVV10": 0.97, "optB88-vdW": 1.19, "RPBE": 0.89, "range": "0.30 eV, 30% of their mean size (0.22 eV without RPBE)"}, "clean": {"rev-vdW-DF2": 0.64, "r²SCAN+rVV10": 0.88, "optB88-vdW": 0.65, "RPBE": 0.63}}, "top_above_the_free_molecule_eV": {"covered": {"rev-vdW-DF2": -3.54, "r²SCAN+rVV10": -3.76, "optB88-vdW": -3.38, "RPBE": 1.29, "range": "5.05 eV, 169% of their mean size (0.38 eV without RPBE)", "signs": "differ, but only by RPBE's"}, "clean": {"rev-vdW-DF2": -6.19, "r²SCAN+rVV10": -6.41, "optB88-vdW": -5.86, "RPBE": -1.36}}, "rise_of_the_top_from_the_clean_face_eV": {"rev-vdW-DF2": 2.65, "r²SCAN+rVV10": 2.65, "optB88-vdW": 2.47, "RPBE": 2.65, "range": "0.18 eV, 7% of their mean size (0.18 eV without RPBE)", "signs": "agree"}, "entrance": "PET-MAD pressed the molecule through the layer onto the slab and lifted it off in several ways, and DFT relaxed only the highest point of the lowest one or two, with the height of its centre held and springs that keep its bonds from stretching far, which can raise it. A point whose layer then moved by over 0.8 Å is passed over, so the easiest way in may be lower. It lay 3.2 Å from the slab, and at -1.13 eV against the free molecule in rev-vdW-DF2. So no clear barrier over the gas was seen, but the potential may hide one further in. The layer moved by up to 0.5 Å in that relaxation, so a point further in may lie higher.", "rates": {"about": "By transition-state theory, at kT/h over the highest in free energy of the top and the two sides, with no tunnelling, diffusion or count of equivalent paths. Where two fragments meet, a constant is per site, and is to be multiplied by both coverages. The adsorbate's atoms vibrate harmonically on a rigid slab, with imaginary modes and those under 50 cm⁻¹ raised to that, which understates the entropy of what is loosely bound. They leave out the layer's own vibrations and the entropy of its arrangements. The products apart have no energy here, so no rise to them is counted.", "°C": [200, 300, 400], "forward": {"rev-vdW-DF2_zero_point_change_to_the_top_eV": -0.2, "rev-vdW-DF2_prefactor_over_the_top_at_300_°C_per_s": "8.1e+12", "log10_rate_constant_per_s": {"rev-vdW-DF2": [4.3, 5.9, 7.0], "r²SCAN+rVV10": [4.6, 6.1, 7.2], "optB88-vdW": [2.2, 4.1, 5.5], "RPBE": [5.4, 6.8, 7.8], "range": [3.2, 2.7, 2.3], "range_without_RPBE": [2.4, 2.0, 1.7]}}, "from_the_gas": {"about": "Of an ideal gas that is trapped at every collision, and then either leaves or takes this step, on 15 sites a nm². It assumes a free way to where the path begins, which may be a ready hole in the layer, so the real chance may be orders of magnitude lower.", "collisions_per_site_and_s_at_10_Pa": [4100.0, 3700.0, 3400.0], "log10_chance_per_collision_if_the_way_in_is_free": {"rev-vdW-DF2": [0.0, 0.0, 0.0], "r²SCAN+rVV10": [0.0, 0.0, 0.0], "optB88-vdW": [0.0, 0.0, 0.0], "RPBE": [-23.0, -20.8, -19.2], "range": [23.0, 20.8, 19.2], "range_without_RPBE": [0.0, 0.0, 0.0]}}}, "in_rev-vdW-DF2": {"apart": {"Mo(acac)3*": "Mo to 4 Mo; O to 1 Mo (×4); C to 1 Mo (×2); O to 3 Mo", "H*": "H to 3 Mo"}, "along_the_path": {"before": {"eV_against_the_top_on_the_structures_mesh": -0.11, "parting_C22–H23_Å": 1.18, "bonded": "Mo to 4 Mo; C to 2 Mo (×4); O to 1 Mo (×2); O to 3 Mo; H to 1 Mo; C to 1 Mo"}, "top": {"eV_against_the_top_on_the_structures_mesh": 0.0, "parting_C22–H23_Å": 1.43, "bonded": "Mo to 4 Mo; C to 2 Mo (×4); O to 1 Mo (×2); O to 2 Mo; H to 1 Mo"}, "after": {"eV_against_the_top_on_the_structures_mesh": -0.94, "parting_C22–H23_Å": 2.76, "bonded": "Mo to 4 Mo; C to 1 Mo; O to 1 Mo (×2); C to 2 Mo (×3); O to 2 Mo; H to 3 Mo"}}, "at_the_top": {"bonds_to_the_slab_Å": {"Mo1–Mo(s)": [2.72, 2.85, 2.9, 3.36], "C6–Mo(s)": [2.36, 2.69], "O7–Mo(s)": [2.08], "C8–Mo(s)": [2.44, 2.63], "C20–Mo(s)": [2.37, 2.57], "O21–Mo(s)": [2.11, 2.27], "C22–Mo(s)": [2.13, 2.42], "H23–Mo(s)": [1.83], "O29–Mo(s)": [2.12]}, "own_bonds_Å": {"C2–C6": 1.51, "Mo1–O7": 2.04, "C6–O7": 1.4, "C6–C8": 1.48, "C8–C10": 1.45, "C10–C11": 1.5, "Mo1–O15": 2.06, "C10–O15": 1.27, "C16–C20": 1.51, "C20–O21": 1.39, "C20–C22": 1.46, "C22–C24": 1.39, "C24–C25": 1.49, "Mo1–O29": 2.09, "C24–O29": 1.34, "C30–C34": 1.5, "Mo1–O35": 2.15, "C34–O35": 1.28, "C34–C36": 1.41, "C36–C38": 1.4, "C38–C39": 1.5, "Mo1–O43": 1.99, "C38–O43": 1.29}, "bader_charge_e": -1.44, "bader_charges_e": {"Mo1": 1.58, "C2": 0.03, "C6": 0.31, "O7": -1.09, "C8": -0.26, "C10": 0.79, "C11": 0.03, "O15": -1.12, "C16": 0.03, "C20": 0.32, "O21": -1.06, "C22": -0.36, "C24": 0.58, "C25": 0.03, "O29": -1.16, "C30": 0.02, "C34": 0.75, "O35": -1.12, "C36": -0.04, "C38": 0.71, "C39": 0.02, "O43": -1.12}, "work_function_eV": {"the_layer_alone": 5.62, "with_it": 4.08}, "moment_of_the_cell_μB": 0.61, "wavenumbers_cm-1": "843i 50 58 63 82 86 91 104 121 127 129 146 150 158 161 167 175 178 184 196 203 209 211 221 231 241 244 252 260 270 274 287 294 306 309 344 389 393 410 411 441 443 449 474 510 530 545 548 562 567 579 622 636 649 655 674 778 792 803 862 880 931 935 936 965 977 987 990 997 1002 1004 1008 1011 1016 1017 1019 1074 1120 1153 1169 1190 1202 1222 1267 1328 1338 1338 1347 1347 1350 1353 1355 1400 1401 1408 1413 1417 1420 1421 1423 1425 1428 1430 1438 1475 1490 1500 1519 1628 2914 2919 2928 2942 2945 2950 2991 2995 3001 3005 3014 3022 3025 3042 3050 3051 3052 3060 3067 3115", "to_the_nearest_spectators_Å": ["H3–O(l) 2.27", "H18–O(l) 2.35", "O21–O(l) 2.57"], "structure_Å": "Mo1 0.00 0.00 2.12; C2 3.33 -2.34 3.03; H3 4.11 -1.60 2.83; H4 3.77 -3.34 3.07; H5 2.86 -2.10 4.00; C6 2.22 -2.26 2.00; O7 1.80 -0.93 1.86; C8 1.18 -3.31 2.08; H9 1.58 -4.27 2.43; C10 -0.07 -3.01 2.76; C11 -0.69 -4.07 3.63; H12 -0.26 -3.96 4.64; H13 -1.78 -3.91 3.69; H14 -0.48 -5.08 3.26; O15 -0.59 -1.86 2.80; C16 2.37 6.12 2.99; H17 1.86 5.92 3.95; H18 2.51 7.21 2.89; H19 3.36 5.64 3.01; C20 1.55 5.57 1.85; O21 0.41 6.29 1.52; C22 1.43 4.13 1.66; H23 2.70 3.52 1.42; C24 0.72 3.19 2.41; C25 -0.05 3.45 3.65; H26 0.05 4.50 3.96; H27 -1.11 3.24 3.47; H28 0.30 2.79 4.46; O29 0.79 1.93 1.95; C30 0.69 -0.26 6.51; H31 1.56 0.40 6.57; H32 0.06 -0.13 7.40; H33 1.07 -1.29 6.49; C34 -0.06 0.00 5.23; O35 0.66 -0.01 4.17; C36 -1.44 0.25 5.26; H37 -1.95 0.22 6.22; C38 -2.19 0.62 4.13; C39 -3.64 0.97 4.20; H40 -4.01 0.98 5.23; H41 -3.82 1.94 3.72; H42 -4.21 0.23 3.61; O43 -1.66 0.71 2.95; Mo(s) -1.16 -0.99 -0.13; Mo(s) -2.03 1.55 -0.06; Mo(s) 1.52 -0.85 -0.19; Mo(s) 0.67 1.60 -0.14; Mo(s) 2.35 -3.40 -0.06; Mo(s) -0.26 -3.55 -0.11; Mo(s) 2.43 4.31 -0.21; Mo(s) 1.59 6.86 -0.13; Mo(s) -1.17 6.80 -0.03; Mo(s) -0.27 4.14 -0.06; O(l) 5.49 -1.68 1.03; O(l) 1.94 8.55 1.04; O(l) -0.85 8.48 1.04"}}, "notes": ["In RPBE the reactant lies above the free molecule at this structure, so barriers and rates from that state mean little there."], "run_times": ["a search for a fragment's layers with the learned potential PET-MAD (137 atoms): 3,365 s on 16 vCPUs (AMD EPYC).", "anneals by molecular dynamics, and relaxations with a learned potential, and not DFT (116 atoms): 121 s on one shared H100.", "relaxations with a learned potential, and not DFT (116 atoms): 2 s on one shared H100.", "rev-vdW-DF2 relaxation of a slab in our DFT code, 4 runs (116 atoms): 97 to 156 s each on 16 vCPUs (AMD EPYC).", "rev-vdW-DF2 single point on a slab in our DFT code, with a search for lower electronic states, 2 runs (116 atoms): 69 to 389 s each on 16 vCPUs (AMD EPYC).", "a search for a fragment's poses with the learned potential PET-MAD (143 atoms): 2,936 s on 16 vCPUs (AMD EPYC).", "a search for a step's saddles with the learned potential PET-MAD, 3 runs (143 to 159 atoms): 894 to 3,687 s each on 16 vCPUs (AMD EPYC, Intel Xeon).", "a search for a fragment's poses among spectators with the learned potential PET-MAD (159 atoms): 2,189 s on 16 vCPUs (Intel Xeon).", "rev-vdW-DF2 search for a saddle and its ends in our DFT code, with the learned potential PET-MAD choosing the steps, 3 runs (159 atoms): 2,611 to 3,488 s each on 16 vCPUs (AMD EPYC).", "a run of our DFT code that needed more memory (116 atoms): 295 s on 16 vCPUs (AMD EPYC).", "rev-vdW-DF2 single point on a slab in our DFT code, with a search for lower electronic states, 2 runs (116 to 159 atoms): 298 to 346 s each on 32 vCPUs (AMD EPYC).", "r²SCAN+rVV10 single point on a slab in our DFT code, with a search for lower electronic states (116 atoms): 479 s on 16 vCPUs (AMD EPYC).", "optB88-vdW single point on a slab in our DFT code, with a search for lower electronic states (116 atoms): 127 s on 16 vCPUs (AMD EPYC).", "RPBE single point on a slab in our DFT code, with a search for lower electronic states (116 atoms): 114 s on 16 vCPUs (AMD EPYC).", "r²SCAN+rVV10 single point on a slab in our DFT code, with a search for lower electronic states (159 atoms): 429 s on 32 vCPUs (AMD EPYC).", "optB88-vdW single point on a slab in our DFT code, with a search for lower electronic states (159 atoms): 250 s on 32 vCPUs (AMD EPYC).", "RPBE single point on a slab in our DFT code, with a search for lower electronic states (159 atoms): 197 s on 32 vCPUs (AMD EPYC).", "rev-vdW-DF2 force constants of an adsorbate by finite differences in our DFT code, 8 runs (159 atoms): 2,173 to 5,162 s each on 16 vCPUs (AMD EPYC, Intel Xeon)."]}